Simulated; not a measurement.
{"formula": "SrCa7Mn6Ti2O22", "space_group": "P1", "property": "electric field gradients and quadrupole couplings", "method": {"name": "r²SCAN+U (U = 1.7 eV on Mn and 1.4 eV on Ti)", "program": "dft", "known_error": "In our tests on 74 crystals, none a known magnet or with a U, 83 quadrupole couplings lay typically 10% from the measured ones, but small ones can be far off, and in four salts with nearly degenerate d orbitals Fe's Mössbauer splittings were mostly 1.6 to 3 times too large."}, "notes": ["The gradients are those of the magnetic state, whose order, uneven filling of the orbitals or slight distortion can give a site a gradient or an asymmetry that the structure's symmetry forbids. An NQR line leaves out the hyperfine field of that order, which would split it.", "The remaining notes are on the crystal's structure and ground state.", "r²SCAN+U can choose the wrong magnetic order, or give one to a crystal that really has none."], "caution": "Some of these results are doubtful; see the notes after them.", "structure": {"cell": {"a": 7.67, "b": 7.564, "c": 7.545, "alpha": 90.22, "beta": 90.22, "gamma": 90.34}, "sites": [["Sr", "1a", -0.0038, 0.0036, 0.0122], ["Ca", "1a", -0.0026, 0.4843, 0.9875], ["Ca", "1a", 0.5109, -0.0203, 1.0067], ["Ca", "1a", 0.5162, 0.4659, 1.0069], ["Ca", "1a", 0.4704, 0.0331, 0.4951], ["Ca", "1a", 0.4741, 0.5076, 0.4968], ["Ca", "1a", 0.9523, 0.015, 0.5098], ["Ca", "1a", 0.9673, 0.4998, 0.4898], ["Mn", "1a", 0.2281, 0.2504, 0.7441], ["Mn", "1a", 0.2415, 0.2524, 0.2477], ["Mn", "1a", 0.7292, 0.2488, 0.2515], ["Mn", "1a", 0.7298, 0.7413, 0.7511], ["Mn", "1a", 0.7425, 0.7435, 0.2507], ["Mn", "1a", 0.7364, 0.2474, 0.7463], ["Ti", "1a", 0.235, 0.7467, 0.2514], ["Ti", "1a", 0.2603, 0.743, 0.7579], ["O", "1a", 0.1936, 0.2073, 0.4926], ["O", "1a", 0.2749, 0.7751, 0.5027], ["O", "1a", 0.1851, 0.5042, 0.7093], ["O", "1a", 0.1888, 0.4965, 0.2763], ["O", "1a", 0.172, 0.7286, 0.9924], ["O", "1a", 0.2441, 0.2919, -0.0047], ["O", "1a", 0.2697, 0.0023, 0.2128], ["O", "1a", 0.2577, 0.9983, 0.7781], ["O", "1a", 0.4793, 0.7005, 0.8053], ["O", "1a", 0.4882, 0.7085, 0.2143], ["O", "1a", 0.4818, 0.282, 0.7144], ["O", "1a", 0.4865, 0.294, 0.2848], ["O", "1a", 0.7688, 0.7818, 0.9998], ["O", "1a", 0.7087, 0.991, 0.7112], ["O", "1a", 0.7107, 0.2149, 0.0001], ["O", "1a", 0.7063, -0.0048, 0.283], ["O", "1a", 0.7817, 0.2676, 0.4946], ["O", "1a", 0.7199, 0.6982, 0.5011], ["O", "1a", 0.7903, 0.4932, 0.2127], ["O", "1a", 0.7771, 0.4969, 0.7808], ["O", "1a", 0.9836, 0.7888, 0.2962], ["O", "1a", 0.983, 0.2146, 0.7722]], "relaxed_in": "r²SCAN+U (U = 1.7 eV on Mn and 1.4 eV on Ti)", "starting_structure": "a calculated one from the Materials Project"}, "values": {"sites": null}, "ground_state": {"method": "r²SCAN+U", "program": "dft", "energy_above_hull_meV_per_atom": 82, "magnetic_order": "ferrimagnetic"}, "notes_on_the_results": {"notes": ["The gradients are for atoms at rest. Vzz is the tensor's principal value of largest size, in 10²¹ V/m², and η its asymmetry. C_Q is the size of eQVzz/h, for ⁵⁵Mn, which has spin 5/2 and Q = +330 mb (Stone, IAEA, INDC(NDS)-0833, 2021). A site's number counts its element's sites in the structure's order. None is given as a value, since a gradient at Mn didn't settle.", "At Mn1, Vzz = −4.51 towards a neighbouring O and η = 0.19, so ⁵⁵Mn has C_Q = 36.0 MHz and its highest NQR line at 10.7 MHz. A coarser mesh of k-points changes it by 8%.", "At Mn2, Vzz = −3.99 towards a neighbouring O and η = 0.12, so ⁵⁵Mn has C_Q = 31.8 MHz and its highest NQR line at 9.52 MHz.", "At Mn3, Vzz = −2.05 towards a neighbouring O and η = 0.53, so ⁵⁵Mn has C_Q = 16.4 MHz and its highest NQR line at 4.67 MHz. A coarser mesh of k-points changes it by 11%.", "At Mn4, Vzz = +2.53 at 85° to its shortest bond (to O) and η = 0.08, so ⁵⁵Mn has C_Q = 20.1 MHz and its highest NQR line at 6.04 MHz. A coarser mesh of k-points changes it by 8%.", "At Mn5, Vzz = +2.68 towards a neighbouring O and η = 0.48, so ⁵⁵Mn has C_Q = 21.4 MHz and its highest NQR line at 6.16 MHz. A coarser mesh of k-points changes it by 12%.", "The gradient at Mn6 didn't settle, since its Vzz of about −1.98 changes by 1.01 on a coarser mesh of k-points.", "By Löwdin's projections, Mn1's d orbitals hold 4.98 electrons, and dxy + dx²−y² − (dxz + dyz)/2 − dz² is −0.17, with z along the axis of Vzz; Mn2's d orbitals hold 5.10 electrons, and dxy + dx²−y² − (dxz + dyz)/2 − dz² is −0.43, with z along the axis of Vzz; Mn5's d orbitals hold 4.97 electrons, and dxy + dx²−y² − (dxz + dyz)/2 − dz² is +0.08, with z along the axis of Vzz. These counts move charge from anions to cations, so they compare only between sites with like neighbours, and to about 0.03 electron. A positive imbalance makes Vzz more positive, but uneven p orbitals, which aren't counted, often outweigh it.", "Vzz at other sites: Sr +12.9, Ca1 +3.42 (with η = 0.83, so of unsure sign), Ca2 −2.27, Ca3 +2.10, Ca4 −1.34 (with η = 0.97, so of unsure sign), Ca5 +2.64 (with η = 0.83, so of unsure sign), Ca6 +5.35, Ca7 +3.38 (with η = 0.89, so of unsure sign), Ti1 +1.93, Ti2 +7.23, O1 +9.22, O2 −2.45, O3 +6.92, O4 +5.36, O5 +3.36, O6 +9.35, O7 +5.72, O8 +5.95, O9 +2.48, O10 +6.46, O11 +10.1, O12 +5.01, O13 +10.0, O14 +8.63, O15 +8.85, O16 +9.30, O17 +9.33, O18 +9.25, O19 +9.71, O20 +9.50, O21 +7.76, O22 +11.4.", "At another element's site that isn't called unsure, a coarser mesh of k-points may change the gradient by up to a quarter, or by 0.04 × 10²¹ V/m² where it is small.", "The remaining notes are on the crystal's structure and ground state.", "The crystal's relaxation moved far from the starting structure.", "Against the structure on which the magnetic orders were first compared, the lowest one's relaxation shifts atoms by up to 0.08 Å.", "The electrons with a U may settle in several states, and this is the lowest that a search found in this cell.", "The crystal comes out as a metal with its U, which suits insulators: a U favours moments, and an order of charges or orbitals that would open a gap can be missed."]}, "run_times": {"this_property": ["r²SCAN+U single point with electric field gradients, 2 runs (38 atoms, spin-polarised): 6.0 min (128 k-points) and 15 min (250 k-points) on 16 vCPUs (Intel Xeon).", "r²SCAN+U single point (38 atoms, 200 k-points, spin-polarised): 15 min on 16 vCPUs (Intel Xeon).", "Together these used 9.4 vCPU-hours."]}}